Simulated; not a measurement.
{"formula": "GdTi2O5", "space_group": "Pbam", "property": "band gap", "method": {"name": "HSE06, without phonons or spin–orbit coupling", "program": "dft", "known_error": "In our tests on 44 magnetic insulators of 3d metals, HSE06 missed the measured gap, mostly an edge of absorption, by 0.7 eV on average, and was usually too wide."}, "notes": ["HSE06's band edges were sought on its k-mesh, at points where the ground state's bands lie at or near their edges, and where its own levels pointed to a narrower gap. So a place that symmetry doesn't fix is usually taken from those bands, and is only rough.", "HSE06 can hold up moments and open a false gap in a compound that is really a metal, as many with one d electron or a mixed valence are.", "HSE06 with spin–orbit coupling isn't set up here for magnets.", "Coordinates of k are in the reciprocal axes of the conventional cell.", "The remaining notes are on the crystal's structure and ground state.", "r²SCAN+U can choose the wrong magnetic order, or give one to a crystal that really has none."], "caution": "The crystal's structure or ground state is in some doubt; see the notes after the results.", "values": {"band_gap_eV": 1.53, "gap_type": "indirect", "valence_top_at": "zone-boundary point k = (0.5, 0, 0.5)", "conduction_bottom_at": "Γ", "least_direct_gap_eV": 1.76, "least_direct_gap_at": "near k = (0, 0, 0.42)", "band_gap_with_spin_orbit_eV": null, "sizes_of_the_largest_moments_within_atomic_spheres_μB": {"Gd": 6.89, "Ti": 0.61}}, "structure": {"cell": {"a": 7.611, "b": 8.592, "c": 5.857}, "sites": [["Gd", "4g", 0.1439, 0.331, 0], ["Ti", "4e", 0, 0, 0.2474], ["Ti", "4h", 0.1161, 0.6456, 0.5], ["O", "4f", 0, 0.5, 0.2822], ["O", "4g", 0.1732, 0.0593, 0], ["O", "4h", 0.1633, 0.087, 0.5], ["O", "8i", 0.1088, 0.7905, 0.2501]], "relaxed_in": "r²SCAN+U (U = 1.4 eV on Ti)", "starting_structure": "a guess, made by putting other elements into another crystal's structure, and relaxing or resizing it with learned potentials"}, "ground_state": {"method": "r²SCAN+U", "program": "dft", "energy_above_hull_meV_per_atom": 0, "band_gap_eV": 0.81, "magnetic_order": "antiferromagnetic", "kind_of_order_is_decided_in_this_method": false}, "notes_on_the_results": {"notes": ["The remaining notes are on the crystal's structure and ground state.", "The magnetic order is undecided, since the lowest states are too close to rank with confidence."]}, "run_times": {"this_property": ["HSE06 single point with band energies (32 atoms, 24 k-points, bands at 4 k-points, spin-polarised): 2.6 min on 16 vCPUs (AMD EPYC)."]}}